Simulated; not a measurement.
{"formula": "Ba8RhIn2", "space_group": "C2/m", "property": "orbital make-up of the electronic states", "method": {"name": "r²SCAN, with Löwdin's projections of the states", "program": "our DFT code", "known_error": "In our tests on 61 crystals, our DFT code and VASP agreed within 0.05 eV on a centre and 1 point on a share nine times in ten, but another choice of orbitals often changes a share by 10 to 60% of itself, and typically moves a centre by 0.1 eV, or by 0.3 for an early metal's d and 0.7 for a metal's p."}, "notes": ["Our DFT code projects the states on free atoms' orbitals, made orthogonal by Löwdin's method, and our own script averages over energy, so counts and shares are approximate.", "A shell's centre is the mean energy of the middle 80% of its filled states, over all its element's atoms, and its marks are the means around their 10% and 90% points. Its count includes its share of the bonds, so a formally empty shell has one too.", "Energies are from the Fermi level, and states are counted down to −12 eV, or −17 for Ba 5p, In 5s and In 5p. A shell may have gaps between its marks, so its centre is a mean and needn't be a level. Weight in a distant band can pull a mark far out, and the centre too.", "Densities of states are of both spins, and are converged to about 5%, except beside narrow peaks and in dips. Those at the Fermi level are averaged over about 0.1 eV, so beside a steep edge they take in its tail.", "The rest of the states lies in shells that aren't named, such as most elements' outer s, or in no orbital, as between the atoms. Most metals' empty p shells aren't projected on, so their neighbours' counts and shares take in part of that weight.", "The empty d shell of Ba is projected on for the shares, and not for the counts.", "The d shell of Ba is wide enough to take in part of the neighbours' states, so its weight at the Fermi level can be too high.", "These states are calculated without spin–orbit coupling, which would split Ba 5p and In 5p.", "The remaining notes are on the crystal's structure and ground state.", "r²SCAN can give a metal moments that are too large, or that the real one lacks, and can choose the wrong order."], "structure": {"cell": {"a": 20.569, "b": 6.159, "c": 7.965, "beta": 110.2}, "sites": [["Ba", "4i", 0.0951, 0, 0.3889], ["Ba", "4i", 0.1466, 0, 0.9364], ["Ba", "4i", 0.288, 0, 0.721], ["Ba", "4i", 0.4804, 0, 0.2127], ["Rh", "2a", 0, 0, 0], ["In", "4i", 0.321, 0, 0.3054]], "relaxed_in": "r²SCAN", "starting_structure": "a calculated one from the Alexandria database"}, "values": {"filled_shells": {"Ba 5p": {"electrons_per_atom": 6.0, "centre_eV": -14.41, "lower_mark_eV": -14.8, "upper_mark_eV": -14.0}, "Rh 4d": {"electrons_per_atom": 9.0, "centre_eV": -1.71, "lower_mark_eV": -1.9, "upper_mark_eV": -1.3}, "In 5s": {"electrons_per_atom": 1.7, "centre_eV": -4.83, "lower_mark_eV": -5.0, "upper_mark_eV": -4.1}, "In 5p": {"electrons_per_atom": 3.6, "centre_eV": -0.76, "lower_mark_eV": -2.5, "upper_mark_eV": -0.3}}, "states_at_the_fermi_level_per_eV_per_atom": 0.69, "mean_states_per_eV_per_atom_in_ranges_from_the_fermi_level": {"−1.5 to 0 eV": 0.91, "−0.3 to 0 eV": 0.69, "0 to 0.3 eV": 0.78, "0 to 1.5 eV": 1.15}, "shares_at_the_fermi_level_percent": {"Ba 5d": 65, "In 5p": 15, "Rh 4d": 2, "the rest": 18}, "states_at_the_fermi_level_per_eV_per_atom_of_its_element": {"Ba 5d": 0.62, "Rh 4d": 0.18, "In 5s": 0.011, "In 5p": 0.56}}, "ground_state": {"method": "r²SCAN", "program": "our DFT code", "energy_above_hull_meV_per_atom": 57, "magnetic_order": "ferromagnetic"}, "notes_on_the_results": {"notes": ["Within 1.5 eV of the Fermi level the density of states, per eV and atom and averaged over about 0.1 eV, is highest (1.66) at +1.35 eV. Within 1.5 eV of the Fermi level it is lowest (0.62) at −0.10 eV."]}, "run_times": {"this_property": ["Our DFT code, r²SCAN single point with density of states, 2 runs (11 atoms, 180 k-points, 1,089-point k-mesh for the density of states, spin-polarised): 2.1 to 3.9 min each on 16 vCPUs.", "Of these, the runs added for the analysis of the shells (methods run: r²SCAN) used 34 vCPU-minutes.", "Of these, the runs added for the analysis of the Fermi level (methods run: r²SCAN) used 62 vCPU-minutes.", "A calculation may also rest on runs that weren't added for it."]}}